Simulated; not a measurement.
{"formula": "Ag3BO3", "space_group": "R-3c", "property": "point defect", "of": {"defect": "interstitial Ag"}, "method": {"name": "r²SCAN supercell at one k-point, searched from several starting structures in PBEsol, corrected for its size, and set against HSE06's band edges", "program": "VASP 6.6.1, with our DFT code for the band edges and the permittivity, and pydefect 0.10.1 for the correction"}, "notes": ["Charges from +3 to −1 were calculated, in a supercell of 56 atoms whose images lie 9.9 Å apart. There, at one mean-value k-point, away from Γ, VASP relaxed ten defect structures with PBEsol, and then, with r²SCAN, the best at each charge that the defect held. A relaxation stops, often at its first step in the second functional, once it is predicted to gain under 4 meV more in the first or 8 meV in the second, and that gain is counted. One that runs out of steps may have up to 50 meV left. The size correction (after Kumagai and Oba) uses a static permittivity of 9.0 to 14.2 by axis.", "Only its likeliest places were calculated, so a lower one may have been missed. Only the nearest neighbours are listed, so longer bonds may be left out.", "The remaining notes are on the crystal's structure and ground state.", "r²SCAN puts Cu's and Ag's filled d levels too high, so such a compound's gap is typically 0.8 to 1.5 eV too narrow, and can close."], "caution": "Some of these results are doubtful; see the notes after them.", "values": {"stable_charges": null, "transition_levels": null, "formation_energy_with_fermi_level_at_valence_band_top_eV": null, "formation_energy_with_fermi_level_in_mid_gap_eV": null}, "structure": {"cell": {"a": 9.93, "c": 13.399}, "sites": [["Ag", "36f", 0.0025, 0.4945, 0.1232], ["B", "12c", 0, 0, 0.1252], ["O", "36f", 0.0093, 0.143, 0.1247]], "relaxed_in": "r²SCAN", "starting_structure": "a measured one from the Crystallography Open Database"}, "ground_state": {"method": "r²SCAN", "program": "our DFT code", "energy_above_hull_meV_per_atom": 0, "magnetic_order": "none"}, "notes_on_the_results": {"notes": ["The band edges are HSE06's, by our DFT code, 2.2 eV apart. Aligned by the mean electrostatic potential, HSE06's valence-band top lies 0.73 eV below r²SCAN's, and its conduction-band bottom 0.28 eV above r²SCAN's, whose gap is 1.20 eV with the supercell's settings. Unless it is said below, a deep level stays put while those edges move, so its depth changes by that edge's shift.", "The defect's levels aren't settled, since at a charge of −1 the whole cell rearranged. Started from the same rearrangement, the perfect supercell gains nothing that matters in PBEsol, so the rearrangement is the defect's own, and reaches too far for this cell.", "The study goes on without counting those runs of the defect, so none of the numbers below is settled. As the Fermi level rises through the gap, the defect's charge goes from +1 to 0. (+1/0) is shallow: no deeper state of its electron was found, and a hydrogen-like model with a calculated band mass of 0.59 free-electron masses binds it by roughly 0.073 eV.", "At a charge of +1, it has 2 O at 2.28 to 2.31 Å and 4 Ag at 2.64 to 2.71 Å, and 2 Ag atoms have moved 0.8 to 0.9 Å away from it.", "Formation energy, not settled: 1.18 eV with the Fermi level in mid-gap (0.07 eV at the valence-band top and 2.21 eV at the conduction-band bottom), with a chemical potential, counted from the element at 0 K, of −0.06 eV for Ag, in equilibrium with solid Ag₃O from the Materials Project and solid Ag₃B₅O₉ from the Materials Project. By these energies the crystal can't form from O₂ at 1000 K and 1 bar (−1.10 eV for O), so the growth that needs the least of that gas is taken, whether or not it is the best.", "At a charge of −1 at least one starting structure didn't settle, or rearranged the whole cell, and is left out. Where Ag has a partly filled d or f shell, its levels are less sure, since r²SCAN misplaces such a shell.", "These further numbers aren't settled. Another state at a charge of −1 isn't counted, since the whole cell rearranged. If it is counted, then by r²SCAN's own states, at +1, 0 and −1, (+1/−1) lies 0.32 eV below the conduction-band bottom."], "on_the_method": {"known_error": "This sort of defect wasn't checked systematically, but donors' levels deeper than 0.1 eV were 0.4 eV from measured ones on average, and anion vacancies' 0.6 eV; formation energies were 0.5 eV off for Schottky and Frenkel pairs, nearly all in halides, and a like calculation of neutral oxygen vacancies was 0.8 eV off."}}, "run_times": {"this_property": ["Our DFT code, r²SCAN single point (28 atoms, 32 k-points): 12 s on 4 vCPUs (AMD EPYC).", "Our DFT code, HSE06 single point with band energies (28 atoms, 50 k-points, bands at 2 k-points): 3.4 min on 16 vCPUs (AMD EPYC).", "Our DFT code, r²SCAN single point with band energies (28 atoms, 54 k-points, bands at 4 k-points): 17 s on 4 vCPUs (AMD EPYC).", "Our DFT code, r²SCAN DFPT Γ-point phonons, permittivity and Born charges with their ground state (28 atoms, 80 k-points, further k-points of its own for the field's response): 3.0 min on 16 vCPUs (AMD EPYC).", "pydefect, finite-size charge corrections, 12 runs: 2 to 3 s each on 4 vCPUs (AMD EPYC), summing to 32 s.", "Its runs, timed or not, include those on the perfect crystal, and any on an element, but not those behind its hull of competing phases."]}}